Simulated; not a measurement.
{"step": "cyclo[CH2CH2CH2CHCH]* → cyclo[CH2CH2CHCHCH]* + H*", "face": "δ-Ni₂Si(100)", "about": "Part of a network of reactions for the thermal atomic layer deposition of Ni2Si on itself. The slab was cut from the crystal at rev-vdW-DF2's lattice (a = 5.016, b = 3.715, c = 7.040 Å), and is 6.9 Å thick, with its lowest 44% of atoms held and Ni outermost. In rev-vdW-DF2 it had the lowest surface energy, by only 1 to 3%, of 57 endings of 9 low-index faces that aren't polar, each in its smallest cell, at chemical potentials midway between those of the film's equilibria with its two neighbouring solids. In rev-vdW-DF2's tests of this slab with Cl, CO and an adatom, a finer k-mesh than the energies' moved an energy of adsorption by up to 0.007 eV (0.5%), a wider cell (where the site was the same) by 0.009 eV (0.7%), and more held layers by 0.07 eV (5.0%), where the percentages are of those energies' mean size. The film is taken to be this form of the crystal, though it may grow in another, or be amorphous.", "method": "Plane-wave PAW DFT in our DFT code. rev-vdW-DF2 made the structures and vibrations, from starts that learned potentials proposed, and r²SCAN+rVV10, optB88-vdW and RPBE are single points on those structures. optB88-vdW is close kin to rev-vdW-DF2, so their agreement shows little, and RPBE has no dispersion, so it binds large fragments too weakly. A star marks what is adsorbed. Each fragment is alone in its cell on a clean face, where a film that grows is crowded and rough. Energies are electronic, with no zero-point energy unless they say so. The slab is Ni48Si24, with its lowest 32 atoms held, in a cell of 1.05 nm² by 25 Å, with a dipole correction. Its k-mesh is 2×2 shifted for structures and 3×3 for energies, which are extrapolated from a Gaussian smearing of 0.2 eV. Each energy had a search for lower electronic states. rev-vdW-DF2's also tested for a magnet, and the other methods have spin only where it found one. Wavenumbers are with the slab held still, so by the reduced mass the stretch of a bond to one of its atoms is too low, by up to about half where that atom is much the lighter. Reactants and products are each at their lowest found, and apart, from runs that aren't among those timed here. Free molecules and solids were relaxed in rev-vdW-DF2 too, in cells and meshes of their own, and each method has one cutoff for them and the slab. Atoms count as bonded within 1.22 times the sum of their covalent radii plus 0.1 Å, and hollows of different stacking aren't told apart.", "search": "The learned potential PET-MAD began 18 scans and 40 guesses with the bonds half made, and refined the lowest, which it also tried at 24 other places. Another learned potential climbed from 32 copies of the lowest tops. DFT tried 4 of the lowest paths, and a lower one may exist. Moves between sites and conformers are taken to be faster than the step. One calculator jumped between all these structures, which is the likely cause of any warning on its trajectory's energy.", "known_errors": ["Against 15 barriers of small molecules on Ru, Rh, Ir and NiAl, derived from measurements (three are those of functionals that match molecular beams, one of them RPBE), the mean absolute error was 0.41 eV (46% of the mean size) in rev-vdW-DF2, 0.50 (55%) in r²SCAN+rVV10, 0.35 (39%) in optB88-vdW and 0.16 (18%) in RPBE. On average rev-vdW-DF2 put the 7 from the gas 0.56 eV (77%) too low, the 5 splittings on the surface 0.29 eV (31%) too low and the 3 recombinations 0.28 eV (22%) too high. In rev-vdW-DF2, 29 differences between them of over 0.2 eV (0.87 on average) were 58% off, and 86% had the right sign. So rev-vdW-DF2 missed our pass mark (0.2 eV and 25%, with differences under 50% off and 85% right in sign). RPBE met it. Trends between faces are barely tested. No measured case had a halogen, a precursor or a large ligand, or was on Mo or a silicide.", "A random 162 steps were searched again on PET-MAD alone, about three times as hard and from another seed. In rev-vdW-DF2 its top was over 0.1 eV lower (about 14% of a typical barrier) in 24, and that much higher in 11. Only 10 of the lower ones were converged saddles that lead to the products, and those were at most 0.5 eV lower.", "As a test of the program alone, VASP made r²SCAN+rVV10 single points on the same structures for 1099 steps of smaller fragments without spin. Its barriers differed from our DFT code's by a mean 0.004 eV (0.6% of their mean size), and by at most 0.03."], "outcome": "The top is a saddle that was converged on DFT's forces, with a negative curvature along its mode. DFT relaxations from its two sides gave the structures before and after it. Those could stop at 0.05 eV/Å, so either may be a shelf and no true minimum.", "top_above_the_reactants_eV": {"rev-vdW-DF2": 0.88, "r²SCAN+rVV10": 0.84, "optB88-vdW": 0.99, "RPBE": 1.01, "range": "0.17 eV, 18% of their mean size (0.15 eV without RPBE)"}, "top_above_the_free_molecule_eV": {"rev-vdW-DF2": -0.69, "r²SCAN+rVV10": -0.94, "optB88-vdW": -0.57, "RPBE": 0.48, "range": "1.42 eV, 212% of their mean size (0.37 eV without RPBE)", "signs": "differ, but only by RPBE's"}, "reaction_energy_eV": {"rev-vdW-DF2": 0.39, "r²SCAN+rVV10": 0.41, "optB88-vdW": 0.47, "RPBE": 0.54, "range": "0.15 eV, 33% of their mean size (0.08 eV without RPBE)", "signs": "agree"}, "rates": {"about": "By transition-state theory, at kT/h over the highest in free energy of the top and the two sides, with no tunnelling, diffusion or count of equivalent paths. Where two fragments meet, a constant is per site, and is to be multiplied by both coverages. The adsorbate's atoms vibrate harmonically on a rigid slab, with imaginary modes and those under 50 cm⁻¹ raised to that, which understates the entropy of what is loosely bound.", "°C": [200, 300, 400], "forward": {"rev-vdW-DF2_zero_point_change_to_the_top_eV": -0.16, "rev-vdW-DF2_prefactor_over_the_top_at_300_°C_per_s": "8.1e+12", "log10_rate_constant_per_s": {"rev-vdW-DF2": [5.2, 6.6, 7.6], "r²SCAN+rVV10": [5.6, 7.0, 7.9], "optB88-vdW": [4.0, 5.7, 6.8], "RPBE": [3.7, 5.4, 6.6], "range": [1.9, 1.6, 1.3], "range_without_RPBE": [1.6, 1.3, 1.1]}}, "backward": {"rev-vdW-DF2_zero_point_change_to_the_top_eV": 0.0, "rev-vdW-DF2_prefactor_over_the_top_at_300_°C_per_s": "1.1e+13", "log10_rate_constant_per_s": {"rev-vdW-DF2": [7.7, 8.7, 9.4], "r²SCAN+rVV10": [8.4, 9.3, 9.9], "optB88-vdW": [7.5, 8.5, 9.2], "RPBE": [7.9, 8.9, 9.5], "range": [0.9, 0.8, 0.7], "range_without_RPBE": [0.9, 0.8, 0.7]}}, "from_the_gas": {"about": "Of an ideal gas that is trapped at every collision, and then either leaves or takes this step, on 15 sites a nm².", "collisions_per_site_and_s_at_10_Pa": [9800.0, 8900.0, 8200.0], "log10_chance_per_collision": {"rev-vdW-DF2": [0.0, 0.0, 0.0], "r²SCAN+rVV10": [0.0, 0.0, 0.0], "optB88-vdW": [0.0, 0.0, -0.1], "RPBE": [-8.7, -7.9, -7.3], "range": [8.7, 7.9, 7.3], "range_without_RPBE": [0.0, 0.0, 0.1]}}}, "in_rev-vdW-DF2": {"apart": {"cyclo[CH2CH2CH2CHCH]*": "C to 1 Ni (×2)", "cyclo[CH2CH2CHCHCH]*": "C to 1 Ni (×3)", "H*": "H to 2 Ni"}, "along_the_path": {"before": {"eV_against_the_top_on_the_structures_mesh": -0.23, "parting_C11–H12_Å": 1.18, "bonded": "C to 1 Ni (×3); H to 1 Ni"}, "top": {"eV_against_the_top_on_the_structures_mesh": 0.0, "parting_C11–H12_Å": 1.54, "bonded": "C to 1 Ni (×3); H to 1 Ni"}, "after": {"eV_against_the_top_on_the_structures_mesh": -0.26, "parting_C11–H12_Å": 2.37, "bonded": "C to 1 Ni (×3); H to 2 Ni"}}, "at_the_top": {"bonds_to_the_slab_Å": {"C1–Ni(s)": [2.13], "C3–Ni(s)": [2.02], "C11–Ni(s)": [2.1], "H12–Ni(s)": [1.58]}, "own_bonds_Å": {"C1–C3": 1.46, "C3–C5": 1.54, "C5–C8": 1.55, "C1–C11": 1.44, "C8–C11": 1.53}, "bader_charge_e": -0.18, "bader_charges_e": {"C1": -0.1, "C3": -0.14, "C5": 0.03, "C8": 0.05, "C11": -0.1}, "work_function_eV": {"clean": 4.95, "with_it": 4.18}, "d_band_centre_of_the_bonded_atoms_when_clean_eV": -1.33, "largest_move_of_a_slab_atom_Å": 0.43, "wavenumbers_cm-1": "812i 62 70 108 165 202 295 354 488 592 690 703 758 803 867 885 886 950 977 1008 1042 1062 1143 1183 1226 1236 1254 1309 1339 1417 1436 1636 2882 2932 2963 2980 2988 3048 3087", "structure_Å": "C1 0.00 0.00 1.85; H2 -0.59 -0.91 1.92; C3 -0.61 1.32 1.89; H4 -1.61 1.35 2.35; C5 0.44 2.29 2.45; H6 0.76 3.04 1.70; H7 0.03 2.87 3.29; C8 1.65 1.42 2.87; H9 1.64 1.24 3.95; H10 2.61 1.87 2.61; C11 1.40 0.06 2.19; H12 2.33 0.35 1.00; H13 1.89 -0.83 2.61; Ni(s) 1.21 -0.35 0.13; Ni(s) -1.22 1.89 0.04"}}, "notes": ["No barrier was sought between the gas and its adsorbed state."], "run_times": ["a search for a fragment's poses with the learned potential PET-MAD (85 atoms): 849 s on 16 vCPUs (AMD EPYC).", "a search for a step's saddles with the learned potential PET-MAD (85 atoms): 1,770 s on 16 vCPUs (AMD EPYC).", "rev-vdW-DF2 search for a saddle and its ends in our DFT code, with the learned potential PET-MAD choosing the steps, 2 runs (85 atoms): 667 to 879 s each on 16 vCPUs (AMD EPYC).", "rev-vdW-DF2 relaxation of a slab in our DFT code (72 atoms): 23 s on 16 vCPUs (AMD EPYC).", "rev-vdW-DF2 single point on a slab in our DFT code, with a search for lower electronic states, 3 runs (72 to 85 atoms): 17 to 457 s each on 16 vCPUs (AMD EPYC).", "r²SCAN+rVV10 single point on a slab in our DFT code, with a search for lower electronic states, 2 runs (72 to 85 atoms): 100 to 183 s each on 16 vCPUs (AMD EPYC).", "optB88-vdW single point on a slab in our DFT code, with a search for lower electronic states, 2 runs (72 to 85 atoms): 37 to 54 s each on 16 vCPUs (AMD EPYC).", "RPBE single point on a slab in our DFT code, with a search for lower electronic states, 2 runs (72 to 85 atoms): 30 to 57 s each on 16 vCPUs (AMD EPYC).", "searches for saddles and their ends with a learned potential, and not DFT (85 atoms): 22 s on one shared H100.", "rev-vdW-DF2 force constants of an adsorbate by finite differences in our DFT code, 3 runs (85 atoms): 436 to 737 s each on 16 vCPUs (AMD EPYC)."]}